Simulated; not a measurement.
{"material": "amorphous SiO₂/largely crystalline HfO₂ with an oxide layer of W, at 10.9×10¹⁴ cations/cm²", "family": "thinner and thicker dipole layers between amorphous silica and largely crystalline hafnia", "design": {"dopant": "W", "codopant": null, "share": 50, "cations": 12}, "added_cations_1e14_per_cm2": {"W": 10.88}, "method": "Learned potentials made this structure. NEP89 quenched the two films, and PET-MAD relaxed them, and then, with every mass set to 25 u, melted the middle of the stack at 5000 K, held it at 3200 K for 4.5 ps, cooled it to 1400 K in 9 ps and then to 100 K, and relaxed it. r²SCAN at 500 eV (PAW, Γ point, dipole correction) then relaxed it for up to 12 steps, towards 0.12 eV/Å. Atoms tagged 0 stayed where the potentials put them, and those tagged 2 moved as one body. The undoped stacks' and crystalline oxides' values were calculated beforehand in the DFT code, with the same PAW files. A threshold shift is the vacuum step of a blank, which is the same stack with a layer of HfO₂, less this stack's. Each film's order is measured by the strongest Bragg peak of its outermost 12 cations, which is 1 in a perfect crystal. With only that many atoms, even a glass has a sizeable peak by chance. They are mostly atoms that are held during the melt, so either film can be less ordered nearer the layer. A cell counts only if a chain of bonds to oxygen joins the silica to the hafnia. By our own rule, a bond is within 1.25 times the sum of two covalent radii, or 3.1 Å for Ag, Cd, Hg, Tl, Pb, Bi and Po. This test wasn't applied to the blank's cells, or to those of the check against measurements. The blank's layer has as many cations as this one. What HSE06 adds to the blank is taken from a blank with eight.", "check_against_measurements": "At this dose the method failed its check. With La, Al and Y, mean shifts from the blank were 0.37 V off, where predicting no shift gives 0.29, though the three came out in the measured order. From the stack with no layer, which wasn't the check's zero, they were 0.20 V off. The measured values were interpolated or scaled from other doses, and the other elements and quantities are unchecked at this one. No measured shift was compared for W.", "limits": "There is no silicon channel, gate metal or fixed charge, and the layer was put at the interface by hand. The potentials have no explicit long-range electrostatics. PET-MAD's energies favour large dipoles more than r²SCAN's do, so it probably exaggerates differences between layers. The slab's free faces can set its gap. The melt's height is fixed by an assumed volume for each oxide, which the added thickness mostly repeats.", "zero_of_the_shifts": "The blank only adds HfO₂ to HfO₂, which should shift nothing, yet its vacuum step lies 0.41 ± 0.05 V from that of the stack with no layer, for an unknown cause. So the zero of these shifts is unsure by about that much, and those from the blank were mostly more negative than the measured ones. This layer's mean shift is negative from the blank and positive from the stack with no layer, so the calculation doesn't show which way it moves a threshold.", "threshold_shift_of_all_cells_V": {"mean": -0.392, "standard_error": 0.086, "cells": 108, "mean_from_the_stack_with_no_layer": 0.01}, "r2SCAN": {"vacuum_step_hafnia_less_silica_eV": -0.863, "slab_gap_eV": 2.223, "highest_filled_state_shares": {"O": 0.96, "Si": 0.0, "Hf": 0.04, "W": 0.0}, "lowest_empty_state_shares": {"O": 0.41, "Si": 0.0, "Hf": 0.02, "W": 0.56}, "threshold_shift_V": -0.389, "largest_force_left_eV_per_angstrom": 0.082, "dopants": {"W": {"effective_coordination_number": 4.25, "oxygen_bond_angstrom": 1.809, "share_of_its_oxygens_on_Si": 0.12, "share_of_its_oxygens_on_Hf": 0.62}}, "strongest_Bragg_peak_of_the_outermost": {"Hf": 1.0, "Si": 0.53}, "fewest_bonds_to_cut_to_part_the_films": 6, "Si_O_Si_bridges": 44, "oxygens_on_one_Si": 8, "O_O_bonds": 0}, "structure_from_the_learned_potentials": {"cell_angstrom": [10.5, 10.5, 33.0], "elements": "O O O O Si O O Si Si Si O O Si O O O O Si Si O O O O O Si Si O Si O O O O O Si Si Si O Si Si Si Si O O O O O O Si O O O O O O O O O O Si Si Si O O Si O O Si O O O Si O O O Hf O O Hf O O O Hf O O Hf O Hf Hf O O O O Hf Hf Hf O O O Hf Hf O O O O O O O Hf Hf Hf Hf O O Hf Hf O O O O Hf O O Hf Hf O Hf O Hf O O O Hf O O O O O O Hf O O O O O O O O O O O W O O W O O O O O O W O O W O W O O O O W W O O O O O O O O W O O O O W W O O W O W", "tags": "010010111110011101101110100110101000000001110010011010100001000001101110212112121222212221121112211222222211111112221111121121121212121222221211111111111111111111111111111111111111111111111111", "positions_angstrom": [[6.782, 2.084, 7.565], [0.561, 5.673, 10.741], [2.41, 1.189, 8.362], [6.141, 0.869, 5.325], [3.064, 9.614, 10.619], [6.708, 7.78, 6.594], [3.282, 0.724, 10.679], [8.859, 7.586, 12.611], [9.935, 4.975, 9.794], [0.626, 0.995, 15.392], [9.692, 3.462, 10.273], [4.824, 8.987, 5.446], [7.979, 6.825, 7.012], [0.709, 4.525, 13.123], [4.611, 5.944, 10.179], [2.716, 9.092, 12.122], [10.348, 5.186, 8.247], [3.744, 1.715, 9.453], [8.126, 7.243, 9.883], [9.706, 1.882, 7.968], [8.577, 8.796, 13.666], [10.265, 6.918, 12.98], [8.514, 5.694, 10.108], [5.014, 4.557, 7.762], [1.334, 3.038, 13.198], [10.426, 5.354, 6.632], [1.465, 5.712, 6.18], [9.806, 2.198, 11.265], [1.974, 9.238, 9.511], [2.702, 5.34, 8.458], [9.53, 0.875, 10.369], [10.083, 3.88, 6.075], [7.62, 6.523, 12.908], [9.359, 0.531, 8.802], [7.016, 2.098, 5.952], [4.957, 0.007, 6.053], [5.346, 5.989, 5.504], [6.513, 0.741, 8.422], [1.21, 9.049, 8.086], [5.143, 7.518, 6.113], [9.977, 2.309, 6.421], [6.588, 7.518, 10.233], [8.89, 8.083, 11.069], [2.232, 10.242, 17.657], [9.336, 6.486, 6.136], [7.905, 10.429, 8.441], [5.38, 1.368, 9.457], [2.366, 6.455, 7.331], [0.948, 1.643, 6.086], [0.693, 2.265, 14.436], [2.924, 3.175, 13.519], [7.331, 5.355, 7.201], [2.671, 2.793, 18.59], [8.602, 1.874, 5.612], [2.327, 6.516, 12.491], [1.222, 7.476, 7.876], [6.362, 3.542, 5.552], [3.753, 7.246, 6.976], [2.174, 0.802, 6.766], [5.079, 7.396, 10.752], [5.979, 4.816, 6.482], [10.334, 9.829, 8.361], [5.356, 10.391, 7.651], [4.13, 4.898, 9.079], [1.809, 9.721, 6.738], [4.357, 8.707, 10.168], [3.211, 7.791, 12.971], [3.577, 0.885, 5.946], [3.739, 3.351, 9.657], [4.767, 7.402, 12.391], [0.856, 5.908, 12.313], [8.545, 7.534, 8.331], [7.657, 5.516, 25.848], [4.803, 1.719, 21.514], [2.405, 6.635, 26.145], [3.588, 3.886, 21.019], [4.15, 8.689, 17.202], [9.407, 1.383, 26.146], [8.673, 4.142, 23.388], [7.655, 8.042, 25.656], [7.192, 7.612, 21.81], [4.155, 4.051, 27.245], [4.147, 2.795, 25.662], [5.905, 8.008, 27.608], [2.405, 1.386, 26.146], [2.607, 1.456, 24.032], [5.907, 6.634, 26.14], [4.154, 9.3, 27.243], [2.408, 5.201, 27.675], [1.978, 1.046, 21.3], [1.036, 7.63, 20.686], [0.652, 8.041, 25.659], [2.096, 5.114, 17.647], [1.258, 4.746, 23.786], [1.694, 2.85, 20.604], [5.908, 5.199, 27.668], [0.653, 2.792, 25.664], [5.909, 6.519, 23.946], [7.392, 5.499, 22.793], [5.906, 1.384, 26.145], [9.406, 2.756, 27.616], [2.403, 8.008, 27.614], [5.905, 10.448, 27.671], [2.406, 10.45, 27.672], [4.155, 0.269, 25.852], [7.655, 2.792, 25.66], [6.175, 10.426, 19.738], [2.207, 8.662, 16.244], [7.695, 2.449, 23.53], [1.773, 9.486, 21.301], [4.357, 2.67, 23.499], [0.171, 2.346, 19.502], [0.002, 8.946, 17.026], [0.655, 9.297, 27.243], [7.656, 9.296, 27.241], [9.406, 10.446, 27.673], [0.835, 3.119, 22.416], [0.326, 9.883, 19.643], [8.65, 6.854, 23.828], [4.087, 7.67, 23.553], [2.403, 6.549, 24.083], [7.656, 0.267, 25.854], [7.016, 4.009, 17.437], [7.642, 6.862, 19.704], [9.405, 8.005, 27.611], [0.794, 1.207, 23.272], [6.095, 2.856, 19.093], [7.657, 4.05, 27.241], [9.645, 6.616, 19.057], [9.404, 5.199, 27.67], [8.302, 9.791, 23.195], [0.656, 4.048, 27.248], [0.468, 5.706, 22.31], [5.904, 2.759, 27.613], [4.498, 0.728, 18.139], [0.656, 0.265, 25.853], [0.658, 5.514, 25.854], [2.404, 2.759, 27.618], [9.408, 6.633, 26.141], [4.147, 8.044, 25.658], [9.449, 1.54, 24.038], [4.155, 5.518, 25.853], [0.489, 9.901, 22.673], [5.751, 7.874, 19.312], [5.324, 3.553, 16.377], [0.322, 4.184, 17.4], [0.864, 1.662, 16.874], [4.819, 5.2, 14.212], [3.811, 5.606, 18.836], [5.468, 2.629, 13.904], [9.623, 9.673, 18.398], [8.675, 2.158, 12.464], [3.043, 4.132, 23.591], [6.156, 1.609, 20.39], [1.493, 10.202, 15.09], [5.93, 1.5, 24.086], [6.31, 0.618, 11.788], [0.812, 2.224, 11.887], [2.896, 4.403, 15.976], [9.544, 0.549, 15.254], [9.756, 2.81, 17.928], [7.663, 9.442, 16.575], [1.793, 6.894, 17.065], [4.4, 5.388, 20.517], [3.445, 9.231, 19.854], [4.794, 9.268, 18.775], [3.441, 1.805, 15.814], [8.556, 3.686, 18.911], [6.932, 0.626, 14.409], [3.862, 6.631, 21.625], [4.189, 3.526, 14.929], [6.76, 2.06, 12.579], [6.125, 7.715, 15.027], [8.76, 5.77, 21.112], [7.563, 1.848, 21.443], [5.739, 9.026, 23.728], [6.185, 5.38, 20.762], [7.039, 5.783, 18.17], [3.078, 8.011, 14.549], [9.086, 0.872, 18.092], [2.921, 1.373, 17.468], [1.26, 4.923, 19.784], [6.381, 3.327, 11.491], [7.223, 5.229, 15.477], [8.3, 8.755, 19.193], [0.1, 6.135, 20.548], [6.385, 6.204, 14.287], [8.496, 2.912, 16.548], [6.069, 3.839, 23.074], [8.115, 10.005, 15.001], [3.175, 9.057, 22.588], [7.422, 8.368, 23.496]]}, "structure_after_r2SCAN": {"cell_angstrom": [10.5, 10.5, 33.0], "elements": "O O O O Si O O Si Si Si O O Si O O O O Si Si O O O O O Si Si O Si O O O O O Si Si Si O Si Si Si Si O O O O O O Si O O O O O O O O O O Si Si Si O O Si O O Si O O O Si O O O Hf O O Hf O O O Hf O O Hf O Hf Hf O O O O Hf Hf Hf O O O Hf Hf O O O O O O O Hf Hf Hf Hf O O Hf Hf O O O O Hf O O Hf Hf O Hf O Hf O O O Hf O O O O O O Hf O O O O O O O O O O O W O O W O O O O O O W O O W O W O O O O W W O O O O O O O O W O O O O W W O O W O W", "tags": "010010111110011101101110100110101000000001110010011010100001000001101110212112121222212221121112211222222211111112221111121121121212121222221211111111111111111111111111111111111111111111111111", "positions_angstrom": [[6.782, 2.084, 7.565], [0.682, 5.662, 10.683], [2.41, 1.189, 8.362], [6.141, 0.869, 5.325], [3.113, 9.594, 10.578], [6.708, 7.78, 6.594], [3.314, 0.701, 10.666], [9.096, 7.626, 12.534], [10.001, 4.983, 9.796], [0.969, 0.968, 15.245], [9.776, 3.468, 10.253], [4.824, 8.987, 5.446], [7.979, 6.825, 7.012], [0.931, 4.508, 13.047], [4.685, 5.964, 10.124], [2.811, 9.058, 12.084], [10.348, 5.186, 8.247], [3.746, 1.714, 9.45], [8.215, 7.263, 9.889], [9.706, 1.882, 7.968], [8.836, 8.81, 13.617], [10.492, 6.941, 12.904], [8.602, 5.721, 10.154], [5.014, 4.557, 7.762], [1.614, 3.04, 13.036], [10.426, 5.354, 6.632], [1.465, 5.712, 6.18], [10.016, 2.203, 11.206], [1.987, 9.23, 9.503], [2.702, 5.34, 8.458], [9.634, 0.879, 10.353], [10.083, 3.88, 6.075], [7.863, 6.559, 12.79], [9.359, 0.531, 8.802], [7.016, 2.098, 5.952], [4.957, 0.007, 6.053], [5.346, 5.989, 5.504], [6.513, 0.741, 8.422], [1.21, 9.049, 8.086], [5.143, 7.518, 6.113], [9.977, 2.309, 6.421], [6.685, 7.56, 10.229], [9.054, 8.134, 10.999], [2.634, 10.276, 17.563], [9.336, 6.486, 6.136], [7.905, 10.429, 8.441], [5.379, 1.374, 9.453], [2.366, 6.455, 7.331], [0.948, 1.643, 6.086], [1.021, 2.192, 14.24], [3.211, 3.202, 13.289], [7.331, 5.355, 7.201], [3.154, 2.766, 18.354], [8.602, 1.874, 5.612], [2.529, 6.473, 12.372], [1.222, 7.476, 7.876], [6.362, 3.542, 5.552], [3.753, 7.246, 6.976], [2.174, 0.802, 6.766], [5.166, 7.418, 10.681], [5.979, 4.816, 6.482], [10.334, 9.829, 8.361], [5.356, 10.391, 7.651], [4.13, 4.898, 9.079], [1.809, 9.721, 6.738], [4.402, 8.702, 10.084], [3.377, 7.759, 12.888], [3.577, 0.885, 5.946], [3.739, 3.354, 9.664], [4.922, 7.438, 12.314], [1.046, 5.892, 12.236], [8.545, 7.534, 8.331], [8.234, 5.456, 25.576], [5.319, 1.662, 21.244], [2.982, 6.575, 25.872], [4.119, 3.845, 20.746], [4.536, 8.696, 16.968], [9.984, 1.323, 25.874], [9.23, 4.078, 23.098], [8.232, 7.982, 25.384], [7.701, 7.553, 21.543], [4.732, 3.991, 26.972], [4.724, 2.734, 25.389], [6.482, 7.947, 27.335], [2.982, 1.326, 25.874], [3.187, 1.396, 23.764], [6.484, 6.573, 25.867], [4.732, 9.24, 26.97], [2.985, 5.141, 27.402], [2.5, 1.022, 21.048], [1.575, 7.64, 20.424], [1.229, 7.981, 25.386], [2.542, 5.107, 17.465], [1.82, 4.748, 23.519], [2.206, 2.831, 20.39], [6.486, 5.139, 27.396], [1.23, 2.732, 25.391], [6.479, 6.473, 23.676], [7.951, 5.438, 22.524], [6.483, 1.324, 25.872], [9.983, 2.696, 27.344], [2.98, 7.948, 27.342], [6.482, 10.388, 27.399], [2.984, 10.39, 27.4], [4.732, 0.209, 25.58], [8.232, 2.731, 25.388], [6.689, 10.46, 19.391], [2.549, 8.66, 16.16], [8.26, 2.387, 23.265], [2.348, 9.457, 21.095], [4.922, 2.628, 23.249], [0.646, 2.378, 19.306], [0.41, 8.97, 16.926], [1.232, 9.237, 26.971], [8.233, 9.236, 26.969], [9.983, 10.386, 27.4], [1.368, 3.104, 22.18], [0.796, 9.944, 19.549], [9.207, 6.794, 23.539], [4.676, 7.63, 23.284], [2.979, 6.512, 23.806], [8.233, 0.207, 25.582], [7.428, 3.979, 17.21], [8.148, 6.822, 19.452], [9.982, 7.945, 27.338], [1.365, 1.181, 23.035], [6.502, 2.879, 18.855], [8.234, 3.99, 26.969], [10.156, 6.622, 18.81], [9.982, 5.139, 27.398], [8.901, 9.707, 22.868], [1.233, 3.988, 26.975], [1.004, 5.693, 22.04], [6.482, 2.699, 27.34], [4.978, 0.721, 17.758], [1.233, 0.205, 25.581], [1.235, 5.454, 25.582], [2.981, 2.698, 27.346], [9.985, 6.572, 25.869], [4.724, 7.984, 25.386], [10.0, 1.474, 23.762], [4.732, 5.458, 25.581], [1.122, 9.839, 22.51], [6.264, 7.855, 19.002], [5.718, 3.501, 16.099], [0.751, 4.198, 17.223], [1.251, 1.66, 16.698], [5.151, 5.163, 13.986], [4.334, 5.566, 18.554], [5.735, 2.576, 13.608], [10.09, 9.722, 18.321], [8.974, 2.158, 12.482], [3.579, 4.068, 23.314], [6.671, 1.609, 20.125], [1.862, 10.188, 14.97], [6.499, 1.448, 23.81], [6.738, 0.503, 11.593], [1.063, 2.268, 11.704], [3.275, 4.398, 15.75], [9.885, 0.504, 15.169], [10.189, 2.827, 17.759], [7.877, 9.484, 16.48], [2.192, 6.888, 16.983], [4.931, 5.342, 20.234], [4.031, 9.27, 19.616], [5.329, 9.268, 18.479], [3.788, 1.768, 15.518], [8.968, 3.682, 18.728], [7.221, 0.656, 14.309], [4.408, 6.587, 21.348], [4.509, 3.474, 14.711], [7.072, 1.987, 12.377], [6.368, 7.652, 14.981], [9.292, 5.734, 20.845], [8.099, 1.829, 21.15], [6.324, 8.988, 23.488], [6.717, 5.326, 20.484], [7.524, 5.759, 17.913], [3.298, 7.919, 14.466], [9.473, 0.892, 17.982], [3.363, 1.359, 17.226], [1.794, 4.917, 19.562], [6.785, 3.184, 11.192], [7.568, 5.187, 15.292], [8.786, 8.75, 19.06], [0.624, 6.146, 20.294], [6.672, 6.185, 14.172], [8.932, 2.912, 16.357], [6.619, 3.789, 22.799], [8.393, 10.043, 14.928], [3.796, 9.03, 22.322], [7.991, 8.314, 23.226]]}, "notes_on_the_results": {"note": "This is one small cell. Its step scatters from cell to cell by 0.6 to 1.2 V, depending on the layer, so only the mean of many is a prediction. A state's shares are as the DFT code divides it among the atoms, and another division would give other shares. In 25 of the 108 cells in the mean, cutting 3 bonds or fewer would part the two films. The other 83 have a mean shift of −0.36 ± 0.10 V."}, "run_times": ["melt and quench of 2 cells with the learned potential PET-MAD, 64 runs (192 atoms): 2,823 to 6,207 s each on 4 vCPUs (AMD EPYC, Intel Xeon).", "r²SCAN relaxation, 128 runs (192 atoms): 179 to 1,510 s each on 16 vCPUs (AMD EPYC, Intel Xeon).", "HSE06 single point, 4 runs (192 atoms): 663 to 1,367 s each on 16 vCPUs (AMD EPYC, Intel Xeon)."]}